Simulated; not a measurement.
{"material": "amorphous Zr₄₁Ca₂₇Hf₂₃Cu₉", "family": "amorphous metals", "design": {"base": "Zr", "second": "Cu", "second_percent": 9, "third": "Ca", "third_percent": 27, "fourth": "Hf", "fourth_percent": 23}, "nominal_atomic_percent": {"Ca": 27.0, "Cu": 9.0, "Hf": 23.0, "Zr": 41.0}, "method": "One cell of this glass, which learned potentials quenched from the melt and DFT then relaxed. One cell's values scatter about the glass's. So fast a quench leaves more disorder than a real glass has, and the composition may really crystallise or unmix. VASP then calculated the cells in r²SCAN at one k-point, without spin. A cell counts as relaxed if no force is over 0.15 eV/Å. For the moduli, our DFT code relaxed the atoms of this cell further, to a tolerance of 0.01 eV/Å, in r²SCAN at one k-point, at VASP's volume and with spin treated as in VASP. Atoms moved by up to 0.70 Å, so the moduli are of a slightly different structure from the other values'. Our DFT code then relaxed the atoms again under each of six strains, at ±1%. A cell gives no moduli if an atom then moves by over 0.15 Å. One k-point is coarse for a metal, so a finer mesh could move the moduli either way. The moduli are Voigt's averages, an upper bound. Neighbours are counted within the mean of their solid-angle shells, and their means are over the atoms. The mean bond length averages each kind of bond's median. The formation energy is from the elements' crystals and molecules, whose runs had their own cutoff and k-meshes, with no correction.", "check_against_measurements": {"summary": "Against measurements on amorphous metals, this method's mean error, and its root-mean-square error in a change, were: density 3% high and 9% (31 cases); Young's modulus 9% low and 17% (58 cases, and 2 with no value). Over amorphous materials of all sorts, they were 1% high and 2% for 50 bond lengths, and 1% high and 13% for 53 coordination numbers. No formation energy or thermal conductivity was compared. Magnetisations were compared almost only for alloys rich in Fe, Co and Ni. The spins start parallel, so a dilute alloy can keep a moment here and really be no ferromagnet, as Co₄₅Y₅₅ did, with 0.12 T. Moduli for which DFT relaxed the atoms under strain, as here, weren't compared with measurements. In those that were, a learned potential proposed how the atoms shift, which relaxes them less fully, and so gives stiffer values. So this record's method is probably further below measured moduli, on average, than that comparison shows.", "properties": {"density": {"bar": "missed, with an error in a change of 9%, against a bar of 5.5% and 80% for predicting no change", "least_change_taken_as_resolved": "10%"}, "Young's modulus": {"bar": "unchecked", "least_change_taken_as_resolved": "22%"}}}, "caution": "Some of these results are doubtful; see the notes after them.", "atoms_in_the_cell": {"Ca": 27, "Cu": 8, "Hf": 23, "Zr": 41}, "density_g_per_cm3": 5.962, "youngs_modulus_gpa": 37.134, "mean_coordination": 11.939, "mean_bond_length_angstrom": 3.32, "formation_energy_ev_per_atom": 0.21, "bulk_modulus_gpa": 46.146, "shear_modulus_gpa": 13.593, "failures": [], "structure_from_the_learned_potential": {"cubic_cell_side_angstrom": 13.859, "positions_angstrom": {"Ca": [[8.629, 9.62, 7.888], [4.555, 8.419, 13.111], [8.544, 0.477, 12.956], [1.14, 3.059, 7.835], [9.58, 11.552, 11.051], [10.484, 11.474, 0.951], [6.121, 1.273, 5.588], [0.849, 0.828, 2.37], [10.216, 10.075, 4.887], [6.87, 13.129, 9.071], [2.178, 1.18, 5.319], [4.77, 0.158, 2.199], [12.635, 12.338, 3.369], [2.841, 11.302, 1.268], [6.8, 11.162, 0.197], [2.303, 11.255, 4.841], [4.637, 2.199, 8.635], [5.119, 1.405, 12.035], [2.777, 12.676, 8.069], [9.987, 13.262, 6.694], [3.92, 11.889, 11.519], [4.686, 8.944, 3.07], [8.044, 8.63, 2.353], [6.812, 9.251, 10.722], [8.536, 0.027, 2.947], [5.067, 5.073, 12.135], [6.33, 11.298, 5.266]], "Cu": [[1.953, 4.099, 5.209], [8.965, 1.874, 5.233], [7.653, 1.973, 10.26], [13.159, 0.557, 5.65], [1.725, 8.744, 3.493], [2.594, 0.142, 13.512], [7.263, 8.035, 13.447], [3.81, 4.694, 9.448]], "Hf": [[2.827, 9.056, 9.892], [10.127, 4.254, 5.584], [7.671, 5.614, 0.857], [11.716, 0.77, 0.773], [13.735, 9.811, 1.415], [8.138, 3.669, 12.365], [10.235, 1.11, 9.839], [11.604, 6.835, 4.975], [7.752, 3.686, 3.602], [11.651, 2.191, 7.135], [13.546, 6.597, 2.728], [11.953, 10.713, 9.001], [8.58, 6.714, 4.94], [6.204, 7.698, 6.351], [0.29, 12.547, 13.54], [1.309, 9.603, 12.68], [6.916, 4.514, 9.453], [13.375, 9.231, 4.698], [0.285, 1.844, 13.141], [13.146, 11.862, 6.409], [6.182, 3.081, 1.105], [10.07, 4.266, 10.007], [0.58, 6.668, 5.956]], "Zr": [[8.268, 6.435, 11.389], [9.021, 6.322, 7.944], [12.908, 2.441, 10.094], [2.928, 6.361, 3.934], [11.354, 1.784, 3.85], [13.102, 4.013, 4.899], [13.036, 5.322, 11.089], [12.469, 3.646, 1.43], [5.922, 5.996, 3.753], [13.035, 7.442, 13.433], [12.374, 13.65, 11.584], [3.923, 5.206, 6.653], [11.264, 2.773, 12.492], [13.043, 13.705, 8.636], [1.989, 6.696, 11.681], [12.338, 10.341, 12.412], [3.198, 2.633, 0.569], [10.474, 5.567, 13.424], [4.959, 7.047, 9.015], [8.629, 2.625, 7.773], [0.847, 9.708, 7.662], [10.283, 5.532, 2.699], [10.754, 7.754, 10.339], [0.591, 11.497, 10.394], [11.999, 8.229, 7.468], [1.451, 0.446, 10.888], [4.967, 9.997, 8.045], [2.032, 3.595, 11.112], [11.256, 8.37, 2.111], [4.107, 5.378, 1.356], [1.963, 7.58, 1.036], [3.244, 8.141, 6.555], [12.284, 5.24, 7.862], [1.012, 4.831, 13.67], [13.664, 8.37, 10.216], [6.913, 4.673, 6.361], [4.266, 3.449, 3.652], [1.674, 6.306, 8.748], [9.836, 8.588, 13.17], [1.476, 4.094, 2.571], [9.477, 3.032, 1.224]]}}, "structure_relaxed_by_dft": {"cubic_cell_side_angstrom": 13.8, "positions_angstrom": {"Ca": [[8.73, 9.597, 7.777], [4.647, 8.252, 13.044], [8.417, 0.458, 12.99], [1.088, 3.104, 7.914], [9.468, 11.589, 10.97], [10.444, 11.436, 0.916], [6.01, 1.146, 5.626], [0.786, 0.749, 2.385], [10.239, 10.006, 4.707], [6.806, 13.074, 8.981], [2.059, 1.217, 5.335], [4.697, 0.206, 2.276], [12.568, 12.298, 3.348], [2.825, 11.258, 1.269], [6.776, 11.086, 0.243], [2.405, 11.27, 4.838], [4.626, 2.382, 8.586], [5.079, 1.281, 11.963], [2.839, 12.827, 8.039], [9.937, 13.15, 6.791], [4.07, 11.712, 11.436], [4.737, 8.939, 2.981], [8.093, 8.533, 2.343], [6.962, 9.006, 10.592], [8.423, 13.726, 2.957], [5.116, 4.919, 12.063], [6.326, 11.198, 5.269]], "Cu": [[1.917, 4.139, 5.323], [8.896, 1.765, 5.19], [7.454, 2.006, 10.182], [13.035, 0.547, 5.705], [1.796, 8.786, 3.374], [2.574, 0.02, 13.523], [7.342, 7.912, 13.467], [3.657, 4.787, 9.48]], "Hf": [[2.824, 8.885, 10.071], [10.059, 4.13, 5.429], [7.49, 5.487, 0.864], [11.526, 0.895, 0.695], [13.639, 9.87, 1.3], [8.16, 3.528, 12.285], [10.056, 1.258, 9.954], [11.614, 6.784, 4.875], [7.514, 3.547, 3.644], [11.512, 2.196, 7.218], [13.633, 6.525, 2.665], [12.018, 10.632, 8.984], [8.575, 6.693, 5.034], [6.206, 7.723, 6.383], [0.159, 12.546, 13.504], [1.315, 9.752, 12.625], [6.977, 4.582, 9.459], [13.445, 9.202, 4.616], [0.191, 1.881, 13.217], [13.124, 11.787, 6.419], [6.077, 2.952, 1.061], [10.079, 4.239, 9.853], [0.6, 6.652, 5.812]], "Zr": [[8.43, 6.25, 11.459], [9.029, 6.326, 7.954], [12.827, 2.361, 10.058], [2.862, 6.381, 3.81], [11.327, 1.714, 3.804], [12.997, 3.945, 4.933], [13.18, 5.249, 10.747], [12.304, 3.812, 1.719], [5.868, 6.026, 3.784], [12.984, 7.479, 13.115], [12.296, 13.702, 11.589], [3.958, 5.308, 6.557], [11.333, 3.094, 12.366], [13.02, 13.557, 8.635], [2.011, 6.471, 11.548], [12.275, 10.375, 12.251], [2.981, 2.581, 0.426], [10.442, 5.635, 13.662], [4.935, 7.011, 8.96], [8.539, 2.627, 7.68], [1.035, 9.708, 7.677], [9.956, 5.532, 2.784], [10.798, 7.633, 10.269], [0.83, 11.5, 10.303], [12.113, 8.28, 7.344], [1.518, 0.459, 10.978], [4.768, 9.965, 8.088], [2.023, 3.44, 11.176], [11.306, 8.178, 1.898], [3.969, 5.266, 1.295], [1.941, 7.714, 0.9], [3.265, 8.166, 6.356], [12.136, 5.236, 7.607], [0.879, 4.841, 13.698], [13.654, 8.323, 10.073], [6.834, 4.687, 6.362], [4.28, 3.51, 3.751], [1.671, 6.401, 8.556], [9.838, 8.582, 13.021], [1.407, 3.923, 2.716], [9.29, 2.954, 1.429]]}}, "notes_on_the_results": {"known_limit": "A later test found that the cells of amorphous Zr₄₁Ca₂₇Hf₂₃Cu₉ have partly unmixed. On average, Ca is 48% of the atoms in a cell's richer half and 10% in the other, where a random mix would give about 34% and 20%. The means over the cells may therefore depend on their size, and needn't be a uniform film's. The mean bond length averages each kind of bond's median length, by their numbers. So it isn't a true mean, and can't show a tail of long bonds."}, "run_times": ["melt and quench on the learned potential PET-MAD-S 1.6, 2 runs (99 to 101 atoms): 9,369 to 9,738 s each on 4 vCPUs (AMD EPYC).", "tight r²SCAN relaxation in our DFT code, 6 runs (99 to 101 atoms): 113 to 335 s each on 16 vCPUs (AMD EPYC, Intel Xeon).", "r²SCAN relaxations in our DFT code at a strain of each sign, 23 runs (99 to 101 atoms): 136 to 693 s each on 16 vCPUs (AMD EPYC, Intel Xeon)."]}